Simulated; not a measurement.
{"subject": "Diffusion of one Co adatom on Co(0001)", "series": ["Adatoms on Co(0001), in which the adatom changes", "Co adatoms on metals' close-packed faces, in which the substrate's metal changes", "Metals' own adatoms on metals' close-packed faces, in which the metal changes"], "substrate": "The cell has Co₆₄ and one adatom, in 10.06 × 10.06 Å at 60°, and is 22.0 Å high. It was cut from the hcp crystal (a = 2.516 Å in RPBE, and r²SCAN+rVV10's c/a of 1.626), with close-packed rows along x, and its lowest 32 atoms are held. In RPBE the slab's moments of over 0.3 μB are all parallel. The clean slab was relaxed in each semilocal method, also from one random shake, which found nothing lower by over 0.02 eV. No other reconstruction was tried, whatever the real face does.", "method": {"RPBE": "Plane-wave PAW in the DFT code, with a cutoff of 420 eV (the middle of a smooth one), 3 × 3 k-points centred on Γ, Gaussian smearing of 0.15 eV extrapolated to zero, and a dipole correction. Spin is collinear, with a free moment. Each site and saddle is converged to 0.03 eV/Å on DFT's own forces, and each saddle's DFT curvature along its path is negative or nearly zero, unless a doubt says otherwise. Forces had an SCF tolerance of 1e-6 eV an atom, which is looser than the default. Each energy had the default, and the program's search for lower electronic states. In a magnetic slab that search keeps the order of the slab's moments.", "r²SCAN+rVV10": "Converged in the same way at its own lattice constant (-2.1%), with a cutoff of 510 eV. RPBE's points didn't give its barriers, so it had a search of its own, from those paths.", "search": "The learned potential PET-OMat-S v1.0.0, corrected to this case's 12 RPBE points, proposed the structures. From 6 unlike places it found 2 sites and traced 2 paths between sites, and 4 exchanges with one surface atom, of which DFT followed the lowest if it came within about 0.6 eV of the hops. Every energy here is DFT's, but which sites a saddle joins, and the stability of each point in other directions, rest on that corrected potential.", "left_out": "The energies have no zero-point or thermal part, and no spin–orbit coupling. The cell is neutral, and the surface has no defects but those named."}, "known_errors": ["Against 87 measured barriers on flat faces, mostly of metals, r²SCAN+rVV10's median error is 26% (0.08 eV), more often too high than too low, which misses our mark of 20%. Between cases that share an adatom or a substrate and differ by over 0.1 eV, it has the right order in 169 of 186 pairs, with a mean error of 47% of the mean difference. The measurements have errors too, and those of different laboratories sometimes differ severalfold. On the 67 that all three have, the median errors are 25% in r²SCAN+rVV10, 26% in PBEsol and 19% in RPBE.", "Against 26 measured adsorption energies of metal atoms, nearly all on metals, r²SCAN+rVV10's median error is 26% (0.53 eV; always guessing the measured median gives 15%), and it binds too strongly in 21. That misses our mark of 10%.", "A harder search from other starts, begun on another potential, was made for 24 random cases of this sort. It changed none of 31 barriers by over 0.03 eV, and 2 more had a value in only one of the searches. Rearranged structures are only met by chance, and it met one over 0.1 eV below the usual search's lowest in 1 of those cases. In one its lowest site was 1.6 eV (20%) higher.", "In 15 random cases on flat metals, two more layers with a finer k-mesh and more vacuum changed barriers by a mean of 0.01 eV (2% of their mean size) and at most 0.03 eV, and adsorption energies by a mean of 0.04 eV (1% or less of their mean size) and at most 0.14 eV. In 1 case the larger cell gave no barrier. In one more the two cells' lowest sites were unlike structures, 2.8 eV apart.", "In 11 random cases on flat metals, a wider cell changed barriers by a mean of 0.01 eV (3% of their mean size) and at most 0.07 eV, and adsorption energies by a mean of 0.04 eV (1% of their mean size) and at most 0.11 eV. In one more the two cells' lowest sites were unlike structures, 1.1 eV apart."], "meanings": "An adsorption energy is from the clean slab and the free atom, and is negative where the atom binds. A barrier for hopping is the highest saddle on the lowest route that was found from the adatom's lowest site to a copy of it, less that site's energy. A structure counts as rearranged, and not as a site, if an atom of the slab has left its place, or if the adatom lies over 2 Å below where it would touch the slab from above (by covalent radii).", "energies_eV": {"barrier for hopping, in the easiest direction": {"RPBE": 0.129, "r²SCAN+rVV10": 0.067}, "adsorption energy": {"RPBE": -3.358, "r²SCAN+rVV10": -3.978}}, "rates_per_second": {"about": "At 25, 100, 250 and 400 °C, for crossing one copy of that saddle from the site that its barrier counts from, by transition-state theory with no tunnelling or recrossing. Every method takes RPBE's prefactors, which treat the adatom alone, on a held slab, as a quantum harmonic oscillator. The prefactors haven't been checked against measurements, and an error of 0.1 eV in a barrier changes a rate 49-fold at 25 °C and 5.6-fold at 400 °C.", "hopping, in the easiest direction": {"prefactor": "2.6e12, 2.6e12, 2.6e12, 2.6e12 (from vibrations of 3.2, 3.2 and 6.7 THz at the site, and 4.1 and 6.6 THz across the saddle)", "RPBE": "1.7e10, 4.6e10, 1.5e11, 2.8e11", "r²SCAN+rVV10": "1.9e11, 3.2e11, 5.8e11, 8.1e11"}}, "routes_in_RPBE": {"barrier for hopping, in the easiest direction": "Routes of this height span the whole plane. On the corrected potential one of them has 2 moves, of 1.5 and 1.5 Å, and advances by (2.5, 0.0) Å."}, "sites_and_saddles_in_RPBE": {"lowest site": {"place": "an hcp hollow (above an atom of the second layer)", "nearest_neighbours_A": "3 Co at 2.28", "height_over_the_clean_slab's_outermost_atom_A": 1.74, "most_displaced_atom_of_the_slab": "Co, by 0.06 Å", "adatom's_Bader_charge_e": 0.06, "adatom's_Hirshfeld_moment_muB_along_the_top_layer's": 2.17, "change_in_the_work_function_eV": -0.46, "atoms_around_the_adatom_A": "Co 0.00 0.00 0.00; Co -1.30 -0.75 -1.71; Co 1.31 -0.75 -1.71; Co 0.00 1.51 -1.71; Co 0.00 -2.89 -1.72; Co -2.51 1.45 -1.72; Co 2.51 1.45 -1.72; Co 0.00 0.00 -3.69"}, "saddle of the hop": {"energy_over_the_lowest_site_eV": 0.129, "place": "a bridge", "nearest_neighbours_A": "2 Co at 2.23, 1 Co at 2.58", "height_over_the_clean_slab's_outermost_atom_A": 1.75, "most_displaced_atom_of_the_slab": "Co, by 0.11 Å", "adatom's_Bader_charge_e": 0.06, "adatom's_Hirshfeld_moment_muB_along_the_top_layer's": 2.19, "change_in_the_work_function_eV": -0.48, "adatom's_rough_share_of_the_motion_along_the_path": 0.95, "atoms_around_the_adatom_A": "Co 0.00 0.00 0.00; Co 0.81 1.09 -1.77; Co -0.54 -1.25 -1.77; Co -1.72 0.99 -1.65; Co 1.98 -1.15 -1.68; Co -0.50 3.20 -1.75; Co -3.02 -1.17 -1.75; Co 0.76 -0.44 -3.71; Co 3.29 1.02 -1.75; Co 0.76 -3.36 -1.75; Co -0.51 1.74 -3.72; Co -1.76 -0.43 -3.72; Co 2.02 3.21 -1.77; Co -1.76 -3.36 -1.77"}, "other site 1": {"energy_over_the_lowest_site_eV": 0.095, "place": "an fcc hollow (above no atom of the second layer)", "nearest_neighbours_A": "3 Co at 2.30", "height_over_the_clean_slab's_outermost_atom_A": 1.78, "most_displaced_atom_of_the_slab": "Co, by 0.05 Å", "adatom's_Bader_charge_e": 0.06, "adatom's_Hirshfeld_moment_muB_along_the_top_layer's": 2.18, "change_in_the_work_function_eV": -0.49, "atoms_around_the_adatom_A": "Co 0.00 0.00 0.00; Co 1.29 0.75 -1.75; Co 0.00 -1.49 -1.75; Co -1.29 0.75 -1.75; Co 2.51 -1.45 -1.76; Co 0.00 2.90 -1.76; Co -2.51 -1.45 -1.76; Co 1.26 -0.73 -3.74; Co -1.26 -0.73 -3.74; Co 0.00 1.45 -3.74"}}, "in_the_other_searches": {"r²SCAN+rVV10": {"lowest site": {"place": "an fcc hollow (above no atom of the second layer)", "nearest_neighbours_A": "3 Co at 2.28", "size_of_the_adatom's_moment_muB": 2.32}, "saddle of the easiest hop": {"place": "a bridge", "nearest_neighbours_A": "2 Co at 2.20, 1 Co at 2.55", "size_of_the_adatom's_moment_muB": 2.34}}}, "clean_surface": {"work_function_eV": {"RPBE": 4.75, "r²SCAN+rVV10": 5.11}, "top_layer's_d_band_centre_from_the_Fermi_level_eV": {"RPBE": {"Co": -1.36}}, "largest_Hirshfeld_moment_of_an_atom_muB": {"RPBE": 1.77, "r²SCAN+rVV10": 1.87}}, "free_atom": {"moment_muB": {"RPBE": 3.0, "r²SCAN+rVV10": 3.0}}, "run_times": ["r²SCAN+rVV10 relaxation of a bulk metal in the DFT code (2 atoms): 14 s on 8 vCPUs (AMD EPYC).", "r²SCAN+rVV10 relaxation of a clean slab (64 atoms): 1,000 s on 16 vCPUs (AMD EPYC).", "RPBE relaxation of a bulk metal in the DFT code (2 atoms): 13 s on 8 vCPUs (AMD EPYC).", "RPBE relaxation of a clean slab, 2 runs (64 atoms): 28 to 134 s each on 16 vCPUs (AMD EPYC).", "search for sites and paths on the learned potential PET-OMat-S v1.0.0 (65 atoms): 150 s on 8 vCPUs (AMD EPYC).", "RPBE single points that steer the search in the DFT code, 3 runs (65 atoms): 51 to 67 s each on 16 vCPUs (AMD EPYC).", "search for sites and paths on the learned potential PET-OMat-S v1.0.0, corrected to the DFT points so far, 5 runs (65 atoms): 60 to 179 s each on 8 vCPUs (AMD EPYC, Intel Xeon).", "RPBE points that settle a minimum, and its search for lower states, in the DFT code, 2 runs (65 atoms): 144 to 163 s each on 16 vCPUs (AMD EPYC).", "RPBE points that settle a saddle, and its search for lower states, in the DFT code (65 atoms): 188 s on 16 vCPUs (AMD EPYC).", "RPBE single point of a clean slab, with the search for lower states, in the DFT code (64 atoms): 142 s on 16 vCPUs (AMD EPYC).", "RPBE states of a free atom in the DFT code (1 atoms): 30 s on 8 vCPUs (AMD EPYC).", "RPBE single points for the adatom's vibrations in the DFT code, 2 runs (65 atoms): 182 to 183 s each on 16 vCPUs (AMD EPYC).", "r²SCAN+rVV10 single point of a clean slab, with the search for lower states, in the DFT code (64 atoms): 250 s on 16 vCPUs (AMD EPYC).", "r²SCAN+rVV10 states of a free atom in the DFT code (1 atoms): 152 s on 8 vCPUs (AMD EPYC).", "r²SCAN+rVV10 points that settle a minimum, and its search for lower states, in the DFT code, 2 runs (65 atoms): 287 to 309 s each on 16 vCPUs (AMD EPYC).", "r²SCAN+rVV10 points that settle a saddle, and its search for lower states, in the DFT code (65 atoms): 456 s on 16 vCPUs (AMD EPYC).", "r²SCAN+rVV10 single points that steer the search in the DFT code (65 atoms): 181 s on 16 vCPUs (AMD EPYC)."]}